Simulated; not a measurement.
{"formula": "Ca2IrB", "space_group": "R3m", "property": "Mössbauer parameters", "of": {"nucleus": "193Ir"}, "method": {"name": "r²SCAN+rVV10", "program": "dft", "known_error": "These runs use's own PAW data, which differ from the ground state's."}, "notes": ["Spin–orbit coupling is left out, which can move the gradients at and beside Ir. In our tests it moved some heavy elements' by next to nothing, and Bi's in Bi₂Se₃ by over half."], "values": {"sites": {"Ir": {"isomer_shift_mm_per_s": 2.21, "quadrupole_splitting_mm_per_s": -0.34, "Vzz_1e21_V_per_m2": -2.23, "asymmetry": 0, "Vzz_axis": "along c"}}}, "structure": {"cell": {"a": 3.654, "c": 23.186}, "sites": [["Ca", "3a", 0, 0, 0], ["Ca", "3a", 0, 0, 0.183], ["Ir", "3a", 0, 0, 0.4247], ["B", "3a", 0, 0, 0.7582]], "relaxed_in": "r²SCAN+rVV10", "starting_structure": "a calculated one from the Alexandria database"}, "ground_state": {"method": "r²SCAN+rVV10", "program": "dft", "energy_above_hull_meV_per_atom": 34, "magnetic_order": "none"}, "notes_on_the_results": {"notes": ["The parameters are for atoms at rest. Velocities are for the γ ray of 73 keV. The splitting has the sign of eQVzz, for the ground level's tabulated quadrupole moment Q of +751 mb (Stone, IAEA, INDC(NDS)-0833, 2021).", "At Ir, a coarser mesh of k-points changes the quadrupole splitting by 0.07 mm/s.", "By Löwdin's projections in the DFT code, Ir's d orbitals hold 7.96 electrons, and dxy + dx²−y² − (dxz + dyz)/2 − dz² is −0.38, with z along the axis of Vzz. These counts move charge from anions to cations, so they compare only between sites with like neighbours, and to about 0.03 electron. A positive imbalance makes Vzz more positive, but uneven p orbitals, which aren't counted, often outweigh it.", "The isomer shift is against Ir metal, from the density at the nucleus by a straight line that is fitted to the measured shifts of 7 sites. So few sites make the known error itself unsure, and five of them are complex ions, which we calculated in salts of our own choice.", "The remaining notes are on the crystal's structure and ground state.", "Another structure of this formula, one from our own calculations in space group P-3m1, lies 34 meV per atom below the crystal."]}, "run_times": {"this_property": ["r²SCAN+rVV10 single point with electric field gradients (4 atoms, 12,500 k-points): 97 s on 4 vCPUs (Intel Xeon).", "r²SCAN+rVV10 single point with electric field gradients on a coarser k-mesh as a check (4 atoms, 5,324 k-points): 77 s on 4 vCPUs (Intel Xeon).", "r²SCAN+rVV10 single point (4 atoms, 2,700 k-points): 28 s on 4 vCPUs (AMD EPYC).", "Together these used 13 vCPU-minutes."]}}